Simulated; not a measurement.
{"formula": "W3RuIr2", "space_group": "P4/mmm", "property": "relaxed structure and formation energy", "method": {"name": "r²SCAN", "program": "our DFT code", "known_error": "On alloys and other crystals with few anions or none in our tests, it missed measured formation enthalpies by 0.05 eV per atom and volumes by 1.5% on average. Its competing phases and elements may have used any of our builds. Put on one zero, their energies agreed within 0.13 meV per atom in nine of ten, but about one magnetic run in fifty ended in another state."}, "notes": ["A learned potential took the relaxation's first steps, and DFT finished it. No distortion of lower symmetry was looked for, except any that an order of spins or orbitals brings, so the crystal may be unstable against one.", "The values with spin–orbit coupling rest on a further run, with no atom moved. All the others leave it out. In our tests on six compounds, our DFT code and VASP differed by 0.01 eV per atom on average in the coupling's effect on the formation energy.", "The hull is built from a list of measured and predicted phases of these elements, in the same method. Most of those were relaxed by a learned potential and then loosely by DFT, which in a few left the potential's cell as it was.", "In our tests the cohesive energies of 22 transition metals missed by 0.4 eV per atom on average, and a compound carries its elements' errors in proportion.", "The states at the Fermi level are averaged over about 0.1 eV.", "A label such as W1 counts that element's sites, in the structure's order.", "The formation energy is relative to bcc W, hcp Ru and fcc Ir.", "Our list of phases has no other structure of this formula, so none was compared."], "values": {"formation_energy_eV_per_atom": -0.166, "energy_above_hull_meV_per_atom": 70, "cohesive_energy_eV_per_atom": 7.57, "band_gap_eV": 0.0, "states_at_fermi_level_per_eV_per_atom": 0.58, "unenhanced_sommerfeld_coefficient_mJ_per_K2_per_mol_of_atoms": 1.37, "density_g_per_cm3": 19.34, "volume_Å3_per_atom": 14.84, "magnetic_order": "none", "formation_energy_with_spin_orbit_eV_per_atom": -0.155, "band_gap_with_spin_orbit_eV": 0.0, "states_at_fermi_level_with_spin_orbit_per_eV_per_atom": 0.6, "dimensions_of_bonding": 3, "is_polar": false, "nearest_neighbours_Å": {"W–Ru": 2.73, "W–Ir": 2.75}, "neighbours": {"W1": "8 Ir at 2.75 Å and 4 W at 2.77 Å [cuboctahedron]", "W2": "4 Ru at 2.73 Å, 4 W at 2.77 Å and 4 Ir at 2.78 Å [cuboctahedron]", "Ru": "8 W at 2.73 Å and 4 Ru at 2.77 Å [cuboctahedron]", "Ir": "8 W (4 at 2.75 and 4 at 2.78 Å) and 4 Ir at 2.77 Å [cuboctahedron]"}, "shortest_distances_of_other_pairs_Å": {"Ru–Ir": 3.89}, "lowest_mixture_of_other_formulas": [{"formula": "W2Ru3Ir3", "space_group": "Pm", "share_of_atoms": 0.444, "formation_energy_eV_per_atom": -0.305, "structure_is_from": "OQMD"}, {"formula": "WIr", "space_group": "Pmma", "share_of_atoms": 0.333, "formation_energy_eV_per_atom": -0.301, "structure_is_from": "the Materials Project"}, {"formula": "W", "share_of_atoms": 0.222}], "energy_above_that_mixture_meV_per_atom": 70}, "structure": {"cell": {"a": 2.766, "c": 11.639}, "sites": [["W", "1a", 0, 0, 0], ["W", "2g", 0, 0, 0.336], ["Ru", "1d", 0.5, 0.5, 0.5], ["Ir", "2h", 0.5, 0.5, 0.166]], "relaxed_in": "r²SCAN", "before_relaxation": {"source": "a calculated one from the Alexandria database", "space_group": "P4/mmm", "cell": {"a": 2.781, "c": 11.747}, "sites": [["W", "1a", 0, 0, 0], ["W", "2g", 0, 0, 0.3363], ["Ru", "1d", 0.5, 0.5, 0.5], ["Ir", "2h", 0.5, 0.5, 0.1664]]}}, "notes_on_the_results": {"notes": ["No lower state came from starting with parallel or opposed spins."]}, "run_times": {"relaxation_and_ground_state": ["The learned potential PET-MAD, first guess at the structure, which DFT may not use (6 atoms): 11 s on 4 vCPUs (AMD EPYC).", "Our DFT code, r²SCAN single point, 12 runs: from 7 s (6 atoms, 324 k-points, light settings) to 28 s (12 atoms, 200 k-points, spin-polarised, light settings) on 4 vCPUs, summing to 3.0 min.", "Our DFT code, r²SCAN relaxation (6 atoms, 400 k-points, 6 steps): 20 s on 4 vCPUs (AMD EPYC).", "Our DFT code, r²SCAN relaxation (6 atoms, 972 k-points, 4 steps): 10 s on 16 vCPUs (AMD EPYC).", "Our DFT code, r²SCAN single point with band energies (6 atoms, 484 k-points, bands at 241 k-points): 18 s on 4 vCPUs (AMD EPYC).", "Our DFT code, r²SCAN single point with density of states (6 atoms, 363 k-points, 2,904-point k-mesh for the density of states): 16 s on 4 vCPUs (AMD EPYC).", "Our DFT code, r²SCAN+SOC single point with density of states (6 atoms, 363 k-points, 2,904-point k-mesh for the density of states): 16 s on 16 vCPUs (AMD EPYC).", "Together these used 23 vCPU-minutes."]}}